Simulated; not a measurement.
{"formula": "Au2GeS3", "space_group": "Cmc2_1", "property": "phonon spectrum", "method": {"name": "harmonic phonons by finite displacements in r²SCAN+rVV10", "program": "Our DFT code for the forces and phonopy 4.13 for the interpolation, with our own scripts for the force constants and sums", "known_error": "In our tests of r²SCAN, 11 of 136 crystals with a measured structure had an imaginary mode, and in 7 crystals whose lowest mode was at 20i to 73i cm⁻¹, VASP's lay within 9 cm⁻¹ of it."}, "notes": ["The force constants are from frozen waves at 6 distinct wavevectors, on a superlattice that is at least 12 Å across.", "The LO–TO splitting is from Born charges and ε∞ found by perturbation theory in our DFT code with r²SCAN.", "The optical frequencies at Γ are without the shift of the longitudinal modes.", "The zone's boundary is listed only where a wave doubles the cell.", "The dispersion's lines are in the reciprocal axes of the conventional cell, and run from Γ up to the wave that doubles the primitive cell. A point with * is interpolated, which is least sure for the lowest branches, and can make a real mode imaginary. At ζ = 0 the longitudinal modes have their shift for that direction.", "A negative frequency is an imaginary one.", "Wavevectors q are in the reciprocal axes of the conventional cell.", "The values leave out spin–orbit coupling."], "caution": "Some of these results are doubtful; see the notes after them.", "values": {"has_imaginary_modes": true, "most_imaginary_frequency_cm-1": -12, "most_imaginary_at": "q = (1/2, 1/2, 0)", "highest_frequency_cm-1": 423, "optical_frequencies_at_gamma_cm-1": [36, 47, 51, 54, 55, 59, 68, 69, 71, 78, 85, 91, 99, 110, 126, 158, 172, 278, 290, 298, 300, 303, 307, 311, 314, 321, 359, 369, 374, 387, 389, 409, 417], "highest_longitudinal_frequency_at_gamma_cm-1": 423, "frequencies_at_zone_boundary_cm-1": {"q = (1/2, 1/2, 0)": [-12, 27, 34, 36, 44, 46, 48, 52, 57, 63, 65, 67, 73, 92, 96, 107, 111, 124, 158, 174, 282, 283, 293, 304, 305, 308, 311, 316, 323, 362, 364, 379, 389, 405, 411, 420], "q = (1, 0, 1/2)": [24, 24, 45, 45, 46, 46, 49, 49, 52, 52, 56, 56, 86, 86, 108, 108, 119, 119, 158, 158, 289, 289, 296, 296, 310, 310, 312, 312, 344, 344, 373, 373, 403, 403, 405, 405], "q = (1, 0, 0)": [24, 29, 32, 34, 41, 48, 50, 57, 61, 65, 66, 69, 80, 80, 95, 99, 109, 130, 161, 170, 280, 291, 292, 302, 306, 310, 310, 316, 322, 357, 367, 375, 389, 392, 411, 422], "q = (0, 0, 1/2)": [25, 25, 34, 34, 48, 48, 48, 48, 51, 51, 61, 61, 81, 81, 111, 111, 119, 119, 157, 157, 291, 291, 292, 292, 310, 310, 314, 314, 343, 343, 375, 375, 402, 402, 404, 404], "q = (1/2, 1/2, 1/2)": [34, 34, 40, 40, 46, 46, 49, 49, 55, 55, 61, 61, 78, 78, 105, 105, 124, 124, 157, 157, 289, 289, 296, 296, 310, 310, 313, 313, 343, 343, 374, 374, 402, 402, 404, 404]}, "dispersion_cm-1": {"(ζ, 0, 0)": {"ζ = 0": [0, 0, 0, 36, 47, 51, 54, 55, 59, 68, 69, 71, 78, 85, 91, 99, 113, 126, 158, 172, 278, 290, 298, 300, 305, 310, 311, 314, 321, 359, 369, 374, 387, 389, 409, 423], "ζ = 1/2*": [16, 18, 23, 35, 47, 48, 53, 56, 59, 64, 70, 71, 79, 80, 93, 99, 111, 129, 160, 171, 279, 292, 294, 301, 307, 309, 310, 315, 322, 358, 368, 375, 387, 391, 410, 422], "ζ = 1": [24, 29, 32, 34, 41, 48, 50, 57, 61, 65, 66, 69, 80, 80, 95, 99, 109, 130, 161, 170, 280, 291, 292, 302, 306, 310, 310, 316, 322, 357, 367, 375, 389, 392, 411, 422]}, "(0, ζ, 0)": {"ζ = 0": [0, 0, 0, 36, 47, 51, 54, 55, 59, 68, 69, 71, 78, 85, 91, 99, 110, 128, 158, 174, 278, 290, 298, 300, 303, 307, 311, 315, 321, 360, 371, 374, 387, 409, 415, 417], "ζ = 1/2*": [-10, 27, 34, 36, 41, 48, 49, 53, 56, 63, 65, 66, 73, 92, 96, 106, 113, 123, 159, 174, 281, 284, 294, 302, 306, 307, 311, 316, 323, 362, 364, 379, 389, 405, 413, 420], "ζ = 1": [24, 29, 32, 34, 41, 48, 50, 57, 61, 65, 66, 69, 80, 80, 95, 99, 109, 130, 161, 170, 280, 291, 292, 302, 306, 310, 310, 316, 322, 357, 367, 375, 389, 392, 411, 422]}, "(0, 0, ζ)": {"ζ = 0": [0, 0, 0, 36, 47, 51, 54, 55, 59, 68, 69, 71, 78, 85, 91, 100, 110, 126, 159, 172, 278, 290, 299, 303, 306, 307, 311, 314, 323, 359, 369, 385, 387, 389, 412, 417], "ζ = 1/4*": [18, 30, 32, 34, 44, 45, 53, 54, 54, 57, 58, 67, 80, 82, 103, 107, 111, 125, 156, 167, 282, 291, 294, 300, 308, 311, 312, 314, 328, 355, 370, 382, 391, 395, 410, 413], "ζ = 1/2": [25, 25, 34, 34, 48, 48, 48, 48, 51, 51, 61, 61, 81, 81, 111, 111, 119, 119, 157, 157, 291, 291, 292, 292, 310, 310, 314, 314, 343, 343, 375, 375, 402, 402, 404, 404]}}, "density_of_states": {"bin_width_cm-1": 25, "percent_of_modes": [3, 15, 17, 5, 8, 2, 6, 0, 0, 0, 0, 9, 14, 2, 5, 6, 8], "percent_imaginary": 0.1}, "mean_frequency_cm-1": null, "zero_point_energy_meV_per_atom": null, "vibrational_entropy_J_per_K_mol_atoms": null, "isochoric_heat_capacity_J_per_K_mol_atoms": null}, "structure": {"cell": {"a": 11.521, "b": 7.906, "c": 6.072}, "sites": [["Au", "8b", 0.138, 0.0065, 0], ["Ge", "4a", 0, 0.3608, 0.334], ["S", "4a", 0, 0.376, 0.707], ["S", "8b", 0.1629, 0.2192, 0.2584]], "relaxed_in": "r²SCAN+rVV10", "starting_structure": "a calculated one from the Alexandria database"}, "ground_state": {"method": "r²SCAN+rVV10", "program": "our DFT code", "energy_above_hull_meV_per_atom": 49, "magnetic_order": "none"}, "notes_on_the_results": {"notes": ["There are imaginary modes at 1 of the 6 wavevectors that were calculated. The lowest calculated mode is 12i cm⁻¹ at q = (1/2, 1/2, 0). It has 44% of its kinetic energy on S, 38% on Au and 18% on Ge. S moves furthest. So the crystal would probably distort at 0 K, unless zero-point motion prevents it. Heat can make such a structure stable, which harmonic phonons can't show.", "The sums over the modes don't count as values, since they need every mode to be real. With every imaginary mode taken as a real one of the same size, the sums over the zone give a mean frequency of 193 cm⁻¹, a zero-point energy of 35.9 meV per atom, and at 298 K an entropy of 37.1 and a heat capacity of 22.5 J/(K·mol of atoms). The lowest gap in the spectrum runs from 130 to 154 cm⁻¹.", "The remaining notes are on the crystal's structure and ground state.", "Learned potentials relaxed some other structures of this formula and put them higher, and DFT didn't calculate them, so one may still be lower.", "At its size, the gap in r²SCAN+rVV10 is typically 20 to 40% too narrow, by our tests, and can be under half the real one."]}, "run_times": {"this_property": ["Our DFT code, r²SCAN+rVV10 single point (12 atoms, 128 k-points): 22 s on 4 vCPUs (AMD EPYC).", "Our DFT code, r²SCAN+rVV10 single point, 89 runs: from 10 s (12 atoms, 128 k-points) to 36 s (24 atoms, 64 k-points) on 16 vCPUs, summing to 35 min.", "Our DFT code, r²SCAN DFPT permittivity and Born charges with their ground state (12 atoms, 105 k-points, further k-points of its own for the field's response): 47 s on 16 vCPUs (AMD EPYC).", "phonopy, phonon spectrum and thermal properties from given force constants (12 atoms): 2 s on 4 vCPUs (AMD EPYC).", "phonopy, phonon density of states from given force constants (12 atoms): 2 s on 4 vCPUs (AMD EPYC).", "phonopy, phonon dispersion from given force constants (12 atoms): 2 s on 4 vCPUs (AMD EPYC).", "Together these used 9.6 vCPU-hours."]}}